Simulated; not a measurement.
{"formula": "CsAcHgTe3", "space_group": "Cmcm", "property": "relaxed structure and formation energy", "method": {"name": "r²SCAN+rVV10", "program": "dft", "known_error": "On compounds with a large volume per atom in our tests, it missed measured formation enthalpies by 0.06 eV per atom and volumes by 1.7% on average."}, "notes": ["A learned potential took the relaxation's first steps, and DFT finished it. No distortion of lower symmetry was looked for, except any that an order of spins or orbitals brings, so the crystal may be unstable against one.", "The values with spin–orbit coupling rest on a further run, with no atom moved. All the others leave it out.", "The hull is built from a list of measured and predicted phases of these elements, in the same method. Most of those were relaxed by a learned potential and then loosely by DFT, which in a few left the potential's cell as it was.", "A label such as Te1 counts that element's sites, in the structure's order.", "Our list of phases has no other structure of this formula, so none was compared.", "Actinium has no stable isotope, so this crystal is radioactive.", "The gap in r²SCAN+rVV10 is typically 20 to 30% too narrow, by our tests.", "With spin–orbit coupling a gap in r²SCAN+rVV10 is usually too narrow, so it needn't be nearer the real one than the gap without."], "structure": {"cell": {"a": 4.746, "b": 16.513, "c": 12.466}, "sites": [["Cs", "4c", 0, 0.2538, 0.25], ["Hg", "4c", 0, 0.5446, 0.25], ["Ac", "4a", 0, 0, 0], ["Te", "4c", 0, 0.9348, 0.25], ["Te", "8f", 0, 0.3653, 0.5585]], "relaxed_in": "r²SCAN+rVV10", "before_relaxation": {"source": "a calculated one, made by putting other elements into a structure from the Materials Project or the Crystallography Open Database and relaxing it with the learned potential PET-OMat", "space_group": "Cmcm", "cell": {"a": 4.822, "b": 17.377, "c": 12.523}, "sites": [["Cs", "4c", 0, 0.2505, 0.25], ["Hg", "4c", 0, 0.5374, 0.25], ["Ac", "4a", 0, 0, 0], ["Te", "4c", 0, 0.9327, 0.25], ["Te", "8f", 0, 0.3735, 0.5595]]}}, "values": {"formation_energy_eV_per_atom": -1.268, "energy_above_hull_meV_per_atom": 0, "cohesive_energy_eV_per_atom": 3.41, "band_gap_eV": 1.39, "gap_is_direct": true, "least_direct_gap_eV": 1.39, "density_g_per_cm3": 6.41, "volume_Å3_per_atom": 40.71, "magnetic_order": "none", "formation_energy_with_spin_orbit_eV_per_atom": -1.271, "band_gap_with_spin_orbit_eV": 1.16, "least_direct_gap_with_spin_orbit_eV": 1.16, "dimensions_of_bonding": 3, "is_polar": false, "nearest_neighbours_Å": {"Hg–Te": 2.81, "Ac–Te": 3.3, "Cs–Te": 3.82}, "neighbours": {"Cs": "8 Te (2 at 3.82, 4 at 3.90 and 2 at 4.26 Å) and 2 Hg at 4.19 Å", "Hg": "4 Te (2 at 2.81 and 2 at 2.99 Å) [HgTe₄ tetrahedron, angles 105 to 116°]", "Ac": "6 Te (2 at 3.30 and 4 at 3.33 Å) [AcTe₆ octahedron]", "Te1": "2 Hg at 2.99 Å (105° apart), 2 Ac at 3.30 Å and 2 Cs at 3.82 Å", "Te2": "1 Hg at 2.81 Å, 2 Ac at 3.33 Å and 3 Cs (2 at 3.90 and 1 at 4.26 Å)"}, "shortest_distances_of_other_pairs_Å": {"Hg–Ac": 3.99}, "lowest_mixture_of_other_formulas": [{"formula": "Cs2Hg3Te4", "space_group": "Ibam", "share_of_atoms": 0.375, "formation_energy_eV_per_atom": -0.629, "structure_is_by_analogy": true}, {"formula": "CsAcTe2", "space_group": "R-3m", "share_of_atoms": 0.333, "formation_energy_eV_per_atom": -1.78, "structure_is_by_analogy": true}, {"formula": "AcTe2", "space_group": "P4bm", "share_of_atoms": 0.25, "formation_energy_eV_per_atom": -1.687, "structure_is_by_analogy": true}, {"formula": "Hg", "share_of_atoms": 0.042}], "energy_above_that_mixture_meV_per_atom": -18}, "notes_on_the_results": {"notes": ["Through its 4 Te, Hg shares edges with 4 Ac, and corners with 2 Hg (Hg–Te–Hg 105°). Through its 6 Te, Ac shares edges with 4 Hg and 2 Ac, and corners with 2 Ac (Ac–Te–Ac 142°). That count leaves out Cs.", "The formation energy is relative to bcc Cs, solid Hg, fcc Ac and trigonal Te.", "The relaxed crystal is itself among the listed phases, one from our own calculations.", "No moments survive from a start with parallel spins.", "The band gap is direct, at Γ."]}, "run_times": {"relaxation_and_ground_state": ["The learned potential PET-MAD, first guess at the structure, which DFT may not use (12 atoms): 10 s on 4 vCPUs (AMD EPYC).", "r²SCAN+rVV10 single point, 2 runs (12 atoms): 42 s (20 k-points) and 1.7 min (24 k-points, spin-polarised) on 4 vCPUs.", "r²SCAN+rVV10 relaxation, 2 runs (12 atoms): 45 s (96 k-points, 2 steps) and 78 s (24 k-points, 11 steps) on 16 vCPUs.", "r²SCAN+rVV10 single point with band energies (12 atoms, 24 k-points, bands at 48 k-points): 27 s on 16 vCPUs (Intel Xeon).", "r²SCAN+rVV10 single point with band energies (12 atoms, 24 k-points, bands at 4 k-points): 39 s on 4 vCPUs (Intel Xeon).", "r²SCAN+rVV10+SOC single point with band energies, 2 runs (12 atoms, 20 k-points): 47 s (bands at 7 k-points) and 5.3 min (with a search for the band edges over many further k-points) on 16 vCPUs (AMD EPYC).", "Together these used 2.5 vCPU-hours."]}}